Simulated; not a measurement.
{"formula": "V2RhIr", "space_group": "P4/mmm", "property": "a calculation that gave no result", "of": {"calculation": "the spins' linear response", "settings": {"transition": "Néel", "functional": "r2SCAN"}}, "method": {"name": "the spins' linear response, for the crystal as relaxed in r²SCAN", "program": "dft"}, "caution": "The crystal's structure or ground state is in some doubt; see the notes after the results.", "structure": {"cell": {"a": 3.872, "c": 3.623}, "sites": [["V", "2e", 0, 0.5, 0.5], ["Rh", "1a", 0, 0, 0], ["Ir", "1c", 0.5, 0.5, 0]], "relaxed_in": "r²SCAN", "starting_structure": "a calculated one from the Alexandria database"}, "ground_state": {"method": "r²SCAN", "program": "dft", "energy_above_hull_meV_per_atom": 41, "magnetic_order": "antiferromagnetic"}, "notes_on_the_results": {"notes": ["The calculation in r²SCAN gave no ordering temperature. The response didn't end in the time that it was given, so there are no values.", "The remaining notes are on the crystal's structure and ground state.", "DFT often gives a metal weak moments that the real one lacks, so this one's may not be real.", "In its magnetic order, a distortion strains the crystal by up to 0.3%, which is averaged out in the structure that is given."]}, "run_times": {"this_calculation": ["r²SCAN single point (16 atoms, 64 k-points, spin-polarised, light settings): 47 s on 4 vCPUs (Intel Xeon).", "r²SCAN single point with exchange couplings, unfinished (16 atoms, 512 k-points, spin-polarised): 5.0 h on 16 vCPUs (Intel Xeon).", "Together these used 80 vCPU-hours."]}}